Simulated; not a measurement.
{"material": "amorphous SiO₂/largely crystalline HfO₂ with an oxide layer of 75% Lu and 25% Ge", "family": "dipole layers between amorphous silica and largely crystalline hafnia", "design": {"dopant": "Ge", "codopant": "Lu", "share": 75}, "added_cations_1e14_per_cm2": {"Ge": 1.81, "Lu": 5.44}, "method": "Learned potentials made this structure. NEP89 quenched the two films, and PET-MAD relaxed them, and then, with every mass set to 25 u, melted the middle of the stack at 5000 K, held it at 3200 K for 4.5 ps, cooled it to 1400 K in 9 ps and then to 100 K, and relaxed it. r²SCAN at 500 eV (PAW, Γ point, dipole correction) then relaxed it for up to 12 steps, towards 0.12 eV/Å. Atoms tagged 0 stayed where the potentials put them, and those tagged 2 moved as one body. The undoped stacks' and crystalline oxides' values were calculated beforehand in the DFT code, with the same PAW files. A threshold shift is the vacuum step of a blank, which is the same stack with a layer of HfO₂, less this stack's.", "check_against_measurements": "This method missed its check: for six elements, differences between mean shifts were 0.32 V off, where 0.25 was allowed and predicting no change gives 0.44. That supports a large change's direction, and not its size. The other quantities are unchecked. No measured shift was compared for Ge. No measured shift was compared for Lu.", "limits": "There is no silicon channel, gate metal or fixed charge, and the layer was put at the interface by hand. The potentials have no explicit long-range electrostatics. PET-MAD's energies favour large dipoles more than r²SCAN's do, so it probably exaggerates differences between layers. The slab's free faces can set its gap. The melt's height is fixed by an assumed volume for each oxide, which the added thickness mostly repeats.", "note": "This is one small glass. Its step scatters from glass to glass by 0.6 to 1.2 V, depending on the layer, so only the mean of many is a prediction. A state's shares are as the DFT code divides it among the atoms, and another division would give other shares.", "zero_of_the_shifts": "The blank only adds HfO₂ to HfO₂, which should shift nothing, yet its vacuum step lies 0.26 ± 0.05 V from that of the stack with no layer, for an unknown cause. So the zero of these shifts is unsure by about that much, and those from the blank were mostly more negative than the measured ones. This layer's mean shift is negative from the blank and positive from the stack with no layer, so the calculation doesn't show which way it moves a threshold.", "threshold_shift_of_all_cells_V": {"mean": -0.256, "standard_error": 0.082, "cells": 127, "mean_from_the_stack_with_no_layer": 0.015}, "r2SCAN": {"vacuum_step_hafnia_less_silica_eV": -1.35, "slab_gap_eV": 4.053, "highest_filled_state_shares": {"O": 0.95, "Si": 0.0, "Hf": 0.04, "Ge": 0.0, "Lu": 0.01}, "lowest_empty_state_shares": {"O": 0.39, "Si": 0.0, "Hf": 0.61, "Ge": 0.0, "Lu": 0.0}, "threshold_shift_V": -0.02, "largest_force_left_eV_per_angstrom": 0.104, "dopants": {"Ge": {"effective_coordination_number": 3.95, "oxygen_bond_angstrom": 1.747, "share_of_its_oxygens_on_Si": 0.38, "share_of_its_oxygens_on_Hf": 0.5}, "Lu": {"effective_coordination_number": 5.05, "oxygen_bond_angstrom": 2.183, "share_of_its_oxygens_on_Si": 0.54, "share_of_its_oxygens_on_Hf": 0.54}}, "Si_O_Si_bridges": 40, "oxygens_on_one_Si": 16, "O_O_bonds": 0}, "structure_from_the_learned_potentials": {"cell_angstrom": [10.5, 10.5, 29.0], "elements": "O O Si O O O O Si Si O O Si O O O Si O O Si Si Si O O Si O O O Si O O Si Si O O O O O Si Si O O O Si Si O O Si O O Si O O O O O O O O O Si O Si Si O O O O Si Si O O Si Hf O O O Hf Hf O O O Hf O Hf O Hf Hf O O Hf Hf O O O O Hf O O O O Hf Hf O Hf Hf O O O O O O O O O Hf Hf Hf Hf O O O O O Hf O O Hf O O O O Hf O O O Hf Hf O O O Hf O O O O O O O O O Ge Lu Ge O O Lu O O O Lu O Lu Lu Lu O", "tags": "100010111010110001101101111100110011101101010001000101011110010100001000112212121111212222222122211212122112112211121222122111111112122211221221111111111111111111111", "positions_angstrom": [[1.124, 9.823, 13.357], [0.514, 7.755, 7.993], [7.578, 5.099, 6.031], [5.448, 2.96, 7.385], [2.604, 1.38, 15.706], [6.96, 9.418, 5.814], [1.244, 5.912, 12.228], [8.252, 0.719, 12.042], [3.014, 0.269, 9.619], [1.35, 4.02, 5.447], [9.802, 10.464, 15.138], [0.034, 3.964, 6.431], [9.862, 0.718, 11.927], [3.843, 9.94, 12.996], [3.249, 5.728, 5.677], [6.077, 6.374, 8.285], [7.47, 6.648, 5.457], [9.632, 6.483, 9.495], [0.96, 0.528, 12.239], [3.808, 7.034, 6.441], [5.104, 4.943, 10.662], [1.375, 1.899, 13.068], [5.039, 7.69, 5.612], [6.613, 1.93, 14.484], [3.689, 5.472, 11.388], [8.429, 9.092, 9.516], [7.636, 0.921, 10.559], [7.061, 8.225, 12.279], [6.71, 7.757, 7.718], [0.316, 5.029, 7.623], [8.012, 0.149, 9.174], [0.48, 9.425, 14.837], [4.504, 6.445, 7.815], [2.979, 3.756, 7.518], [7.678, 1.696, 13.202], [1.846, 0.54, 10.831], [5.542, 5.904, 14.488], [4.164, 3.02, 8.342], [9.161, 7.835, 10.312], [10.244, 8.182, 11.424], [4.05, 3.232, 5.194], [1.823, 6.13, 9.635], [5.555, 2.891, 5.779], [1.822, 5.419, 14.898], [9.461, 0.794, 8.625], [3.743, 1.508, 8.751], [9.966, 0.881, 7.096], [4.206, 9.999, 10.4], [0.534, 10.145, 6.783], [2.902, 4.169, 5.927], [2.411, 9.718, 8.522], [5.947, 6.077, 9.853], [6.595, 4.036, 5.267], [5.867, 4.391, 11.922], [0.008, 2.388, 6.819], [7.446, 2.511, 15.77], [5.528, 8.26, 11.884], [7.44, 7.694, 13.806], [2.928, 7.923, 11.385], [0.559, 6.25, 8.634], [9.084, 4.483, 5.865], [4.076, 9.036, 11.715], [1.488, 8.949, 7.437], [4.575, 3.806, 9.66], [8.576, 0.774, 6.285], [6.12, 1.372, 5.604], [6.996, 5.216, 7.566], [7.029, 0.372, 6.54], [2.344, 6.417, 11.178], [2.605, 8.134, 6.551], [6.599, 0.377, 8.164], [6.583, 7.89, 6.094], [1.728, 1.862, 17.726], [8.098, 5.889, 16.113], [6.554, 5.568, 23.798], [1.635, 0.32, 21.992], [4.077, 6.82, 16.033], [2.746, 9.067, 22.274], [0.121, 2.368, 18.953], [9.411, 3.818, 21.793], [10.121, 4.879, 17.523], [10.306, 6.626, 16.71], [1.621, 9.282, 16.011], [3.877, 3.811, 19.6], [4.111, 2.07, 23.762], [4.331, 7.042, 19.692], [0.159, 0.316, 23.379], [4.165, 0.32, 21.798], [9.36, 2.069, 23.753], [2.748, 2.07, 22.282], [7.996, 5.567, 22.27], [9.358, 5.572, 23.749], [6.555, 9.063, 23.798], [2.877, 2.0, 20.18], [1.302, 2.068, 23.806], [5.41, 0.314, 23.383], [4.162, 3.817, 21.798], [6.208, 7.596, 19.154], [7.271, 8.636, 16.545], [6.881, 3.815, 21.991], [9.663, 0.549, 19.639], [5.409, 7.315, 23.376], [3.487, 7.532, 17.948], [5.409, 3.816, 23.384], [7.997, 2.067, 22.275], [8.202, 5.638, 20.116], [8.683, 7.176, 18.125], [1.632, 3.818, 21.992], [5.238, 2.676, 14.184], [3.087, 6.191, 14.234], [9.409, 7.316, 21.786], [6.882, 0.316, 21.988], [2.988, 5.596, 20.19], [2.39, 3.906, 14.54], [6.98, 5.792, 18.229], [0.157, 3.818, 23.381], [7.399, 9.048, 18.399], [2.746, 5.569, 22.276], [1.301, 5.57, 23.8], [9.413, 0.321, 21.791], [8.293, 2.102, 20.099], [4.16, 7.315, 21.792], [6.554, 2.064, 23.802], [4.263, 0.508, 19.662], [5.396, 5.21, 19.491], [5.247, 2.331, 19.23], [2.133, 9.062, 18.002], [8.498, 0.335, 18.057], [8.745, 9.099, 20.066], [7.721, 9.72, 12.534], [5.989, 10.406, 18.855], [0.157, 7.317, 23.373], [0.616, 7.71, 18.291], [1.628, 7.318, 21.981], [4.112, 9.065, 23.748], [7.996, 9.066, 22.268], [9.808, 7.071, 19.808], [7.885, 3.904, 18.096], [6.88, 7.317, 21.981], [1.303, 9.064, 23.798], [9.509, 3.977, 19.518], [9.361, 9.068, 23.743], [4.11, 5.57, 23.753], [3.246, 0.356, 17.922], [4.49, 8.614, 15.665], [10.222, 7.924, 14.803], [6.203, 0.408, 14.951], [2.795, 3.441, 17.96], [7.935, 7.272, 11.322], [0.854, 10.48, 18.725], [7.25, 6.03, 14.559], [7.904, 9.614, 14.944], [1.561, 2.352, 14.736], [1.919, 6.16, 16.359], [0.194, 5.358, 14.798], [4.424, 4.477, 13.424], [0.266, 5.413, 20.033], [3.217, 9.071, 20.018], [0.392, 2.582, 16.03], [4.083, 10.455, 14.945], [8.393, 5.093, 13.665], [9.95, 6.623, 12.958], [9.101, 3.878, 15.849], [7.035, 1.932, 18.204], [5.466, 5.83, 17.002]]}, "structure_after_r2SCAN": {"cell_angstrom": [10.5, 10.5, 29.0], "elements": "O O Si O O O O Si Si O O Si O O O Si O O Si Si Si O O Si O O O Si O O Si Si O O O O O Si Si O O O Si Si O O Si O O Si O O O O O O O O O Si O Si Si O O O O Si Si O O Si Hf O O O Hf Hf O O O Hf O Hf O Hf Hf O O Hf Hf O O O O Hf O O O O Hf Hf O Hf Hf O O O O O O O O O Hf Hf Hf Hf O O O O O Hf O O Hf O O O O Hf O O O Hf Hf O O O Hf O O O O O O O O O Ge Lu Ge O O Lu O O O Lu O Lu Lu Lu O", "tags": "100010111010110001101101111100110011101101010001000101011110010100001000112212121111212222222122211212122112112211121222122111111112122211221221111111111111111111111", "positions_angstrom": [[1.32, 9.89, 13.164], [0.514, 7.755, 7.993], [7.578, 5.099, 6.031], [5.448, 2.96, 7.385], [2.82, 1.512, 15.52], [6.96, 9.418, 5.814], [1.402, 5.98, 12.203], [8.367, 0.788, 11.945], [3.078, 0.254, 9.581], [1.35, 4.02, 5.447], [10.182, 10.642, 15.034], [0.034, 3.964, 6.431], [9.965, 0.756, 11.785], [4.003, 10.061, 12.897], [3.249, 5.728, 5.677], [6.077, 6.374, 8.285], [7.47, 6.648, 5.457], [9.634, 6.467, 9.475], [1.058, 0.619, 12.12], [3.808, 7.034, 6.441], [5.189, 4.929, 10.614], [1.418, 2.007, 12.94], [5.039, 7.69, 5.612], [6.871, 2.011, 14.42], [3.804, 5.485, 11.335], [8.434, 9.094, 9.461], [7.658, 0.959, 10.51], [7.178, 8.297, 12.254], [6.71, 7.757, 7.718], [0.316, 5.029, 7.623], [8.014, 0.152, 9.147], [0.807, 9.559, 14.687], [4.504, 6.445, 7.815], [2.979, 3.756, 7.518], [7.883, 1.8, 13.108], [1.947, 0.616, 10.748], [5.812, 5.874, 14.37], [4.164, 3.02, 8.342], [9.195, 7.853, 10.251], [10.324, 8.224, 11.308], [4.05, 3.232, 5.194], [1.857, 6.154, 9.608], [5.555, 2.891, 5.779], [2.104, 5.545, 14.698], [9.461, 0.794, 8.625], [3.743, 1.508, 8.751], [9.966, 0.881, 7.096], [4.3, 9.983, 10.308], [0.534, 10.145, 6.783], [2.902, 4.169, 5.927], [2.411, 9.718, 8.522], [6.003, 6.101, 9.848], [6.595, 4.036, 5.267], [5.997, 4.317, 11.812], [0.008, 2.388, 6.819], [7.715, 2.69, 15.641], [5.642, 8.306, 11.883], [7.655, 7.772, 13.754], [3.061, 7.954, 11.332], [0.559, 6.25, 8.634], [9.084, 4.483, 5.865], [4.199, 9.08, 11.664], [1.488, 8.949, 7.437], [4.599, 3.822, 9.627], [8.576, 0.774, 6.285], [6.12, 1.372, 5.604], [6.996, 5.216, 7.566], [7.029, 0.372, 6.54], [2.48, 6.45, 11.119], [2.605, 8.134, 6.551], [6.599, 0.377, 8.164], [6.583, 7.89, 6.094], [2.19, 2.082, 17.563], [8.423, 6.076, 15.988], [7.064, 5.804, 23.56], [2.145, 0.556, 21.754], [4.409, 6.945, 15.823], [3.256, 9.302, 22.036], [0.603, 2.593, 18.786], [9.922, 4.054, 21.555], [10.507, 5.095, 17.366], [10.711, 6.831, 16.537], [2.02, 9.382, 15.773], [4.347, 4.036, 19.355], [4.622, 2.306, 23.524], [4.791, 7.26, 19.443], [0.67, 0.552, 23.141], [4.675, 0.556, 21.56], [9.871, 2.305, 23.515], [3.259, 2.305, 22.044], [8.506, 5.803, 22.032], [9.869, 5.808, 23.511], [7.066, 9.298, 23.56], [3.322, 2.217, 19.914], [1.813, 2.304, 23.568], [5.921, 0.55, 23.145], [4.673, 4.052, 21.56], [6.678, 7.816, 18.99], [7.635, 8.786, 16.4], [7.392, 4.051, 21.753], [10.127, 0.782, 19.408], [5.919, 7.55, 23.138], [3.89, 7.728, 17.719], [5.92, 4.051, 23.146], [8.508, 2.302, 22.037], [8.685, 5.868, 19.884], [9.142, 7.423, 17.922], [2.142, 4.053, 21.754], [5.424, 2.637, 14.154], [3.393, 6.264, 14.033], [9.92, 7.552, 21.548], [7.392, 0.552, 21.75], [3.464, 5.816, 19.955], [2.575, 3.996, 14.342], [7.429, 6.024, 18.029], [0.667, 4.053, 23.143], [7.859, 9.262, 18.22], [3.256, 5.805, 22.038], [1.812, 5.806, 23.562], [9.924, 0.557, 21.553], [8.766, 2.328, 19.875], [4.67, 7.551, 21.554], [7.065, 2.3, 23.564], [4.716, 0.721, 19.416], [5.862, 5.416, 19.278], [5.697, 2.538, 19.027], [2.575, 9.267, 17.78], [8.958, 0.542, 17.84], [9.224, 9.327, 19.864], [7.849, 9.793, 12.47], [6.443, 10.621, 18.654], [0.667, 7.553, 23.135], [1.075, 7.927, 18.082], [2.139, 7.554, 21.743], [4.622, 9.301, 23.51], [8.506, 9.302, 22.03], [10.293, 7.289, 19.591], [8.307, 4.102, 17.882], [7.39, 7.552, 21.743], [1.814, 9.3, 23.56], [9.979, 4.207, 19.296], [9.871, 9.304, 23.505], [4.62, 5.806, 23.515], [3.727, 0.546, 17.645], [4.848, 8.702, 15.36], [10.468, 8.102, 14.678], [6.551, 0.489, 14.921], [3.293, 3.657, 17.69], [7.997, 7.313, 11.281], [1.325, 10.703, 18.505], [7.499, 6.111, 14.487], [8.29, 9.732, 14.805], [1.721, 2.453, 14.584], [2.272, 6.292, 16.16], [0.47, 5.536, 14.684], [4.643, 4.45, 13.366], [0.742, 5.636, 19.832], [3.678, 9.295, 19.781], [0.661, 2.771, 15.94], [4.391, 10.615, 14.828], [8.629, 5.142, 13.599], [10.106, 6.713, 12.881], [9.401, 4.066, 15.739], [7.469, 2.125, 17.988], [5.866, 6.122, 16.856]]}, "run_times": ["melt and quench of 2 cells with the learned potential PET-MAD, 64 runs (165 atoms): 2,014 to 6,081 s each on 4 vCPUs (AMD EPYC, Intel Xeon).", "r²SCAN relaxation, 128 runs (165 atoms): 111 to 1,196 s each on 16 vCPUs (AMD EPYC, Intel Xeon).", "HSE06 single point, 4 runs (165 atoms): 721 to 975 s each on 16 vCPUs (AMD EPYC, Intel Xeon)."]}